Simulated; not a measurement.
{"formula": "Ba2NiWO6", "space_group": "Fm-3m", "property": "relaxed structure and ground state", "method": {"name": "AM05", "program": "VASP 6.6.1", "in_general": "The crystal is relaxed with density functional theory in VASP, a plane-wave PAW code, using AM05, a GGA functional, with spin. DFT starts from a learned potential's guess (PET-MAD or PET-OMat) where that lies near the starting structure, and from the starting structure too where the guess goes far. A few collinear magnetic orders are tried wherever a moment survives, and the relaxation keeps the starting symmetry unless such an order lowers it. All this is at 0 K, for perfectly ordered crystals, without zero-point energy, spin–orbit coupling, a Hubbard U or long-range dispersion forces. VASP gives the energies, forces and stresses, and our own optimiser moves the atoms and the cell, with the stress corrected for the finite cutoff."}, "structure": {"cell": {"a": 8.016}, "sites": [["Ba", "8c", 0.25, 0.25, 0.25], ["Ni", "4a", 0, 0, 0], ["W", "4b", 0.5, 0.5, 0.5], ["O", "24e", 0.2594, 0, 0]], "relaxed_in": "AM05", "starting_structure": "a measured one from the Crystallography Open Database", "before_relaxation": {"space_group": "Fm-3m", "cell": {"a": 8.064}, "sites": [["Ba", "8c", 0.25, 0.25, 0.25], ["Ni", "4a", 0, 0, 0], ["W", "4b", 0.5, 0.5, 0.5], ["O", "24e", 0.253, 0, 0]]}}, "values": {"volume_Å3_per_atom": 12.88, "density_g_per_cm3": 7.91, "band_gap_eV": 1.24, "least_direct_gap_eV": 1.27, "magnetic_order": "antiferromagnetic", "net_spin_moment_μB_per_formula_unit": 0.0, "largest_atomic_spin_moment_μB": 1.52}, "measured": ["Measured at an unlisted temperature: a = 8.064 Å (Nomura and Kawakubo, Journal of the Physical Society of Japan 17, 1771, 1962; COD 1541639). The relaxed volume is 1.8% smaller. In the measured cell, the relaxed fractional coordinates put every atom within 0.06 Å of its measured place."], "notes_on_the_results": {"notes": ["Relaxed Ba₂NiWO₆: space group Fm-3m, 10 atoms in the primitive cell, 12.88 Å³ per atom, 7.91 g/cm³", "Neighbours: Ba has 12 O at 2.84 Å [BaO₁₂ cuboctahedron]. Ni has 6 O at 2.08 Å [NiO₆ octahedron]. W has 6 O at 1.93 Å [WO₆ octahedron]. O has 1 W at 1.93 Å, 1 Ni at 2.08 Å (W–O–Ni 180°) and 4 Ba at 2.84 Å. The shortest Ba–Ni distance is 3.47 Å and Ba–W 3.47 Å.", "Elemental O couldn't be calculated in AM05, so there is no formation energy.", "Magnetism: antiferromagnetic, with no net moment. Spins are opposed in half of the Ni–Ni pairs at 5.67 Å and in all at 8.02 Å. The spins form alternating (111) layers, 4.6 Å apart. The moments within atomic spheres, whose radii are about 0.4 of each atom's shortest bond and so grow with it, are Ni ±1.52, O ±0.05 μB.", "This is the lowest state found from four collinear starts. On the structure relaxed from parallel spins, rougher runs with fewer k-points give the states these energies in meV per Ni, by the share of Ni–Ni pairs that are opposed: this order (half at 5.67 Å), −65; 2/3 at 5.67 Å, −3.0; parallel, 0; no moments, +599. With the full k-points, and relaxed only where that promised a gain, this state lies 66 meV per Ni below parallel spins. Relaxing this order promised next to no gain, so its structure is the one to which the parallel start relaxed. In the list, the state at +599 is a metal.", "Band gap (AM05): 1.24 eV, indirect. The least direct gap is 1.27 eV. That is in the zone of the magnetic cell, which is twice as large as the crystal's primitive cell and folds its bands."]}, "run_times": {"this_calculation": ["VASP, AM05 single point, 5 runs (10 atoms): from 39 s (4×4×4 k-mesh, spin-polarised, light settings) to 4.6 min (6×6×6 k-mesh, spin-polarised) on 16 vCPUs, summing to 11 min.", "VASP, AM05 single point, 3 runs (20 atoms, spin-polarised): from 6.7 min (108 k-points) to 13 min (32 k-points, light settings) on 32 vCPUs, summing to 28 min.", "The learned potential PET-OMat, finite-difference Hessian to precondition DFT's relaxation (10 atoms): 9 s on 4 vCPUs (Intel Xeon).", "VASP, AM05 relaxation (10 atoms, 4×4×4 k-mesh, spin-polarised, 3 steps): 12 min on 16 vCPUs (AMD EPYC).", "VASP, AM05 single point with band energies (20 atoms, 108 k-points, bands at 108 k-points, spin-polarised): 10 min on 32 vCPUs (AMD EPYC).", "Together these used 26 vCPU-hours."]}}